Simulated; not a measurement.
{"formula": "Y2ScInS6", "space_group": "R3", "property": "Pockels effect", "method": {"name": "r²SCAN perturbation theory for χ⁽²⁾, the Raman tensors, the Born charges and the vibrations at Γ, in a clamped cell at 0 K and at low optical frequency", "program": "The DFT code, with our own scripts for combining those by Veithen, Gonze and Ghosez's formula", "known_error": "In our tests on ten bulk crystals with gaps over 1.5 eV in r²SCAN, a main entry was typically 16% from the measured one and 0.6 to 1.3 times it, but three or four times off against films of AlN and GaN, and other entries were rougher."}, "notes": ["r is in Voigt's notation, with x along a and z along c. Symmetry gives the entries that aren't listed, and all change sign in the inverted crystal.", "Each largest value is over all polarisations of the light and directions of the field. The field's sense, which isn't given, is the one that makes r positive, and its parts' signs follow that.", "A field E changes the refractive index n by −n³rE/2.", "The remaining notes are on the crystal's structure and ground state.", "The gap in r²SCAN is typically 20 to 30% too narrow, by our tests."], "structure": {"cell": {"a": 6.731, "c": 17.961}, "sites": [["Y", "3a", 0, 0, 0], ["Y", "3a", 0, 0, 0.4954], ["Sc", "3a", 0, 0, 0.6978], ["In", "3a", 0, 0, 0.2024], ["S", "9b", 0.0415, 0.348, 0.7683], ["S", "9b", 0.0427, 0.684, 0.2684]], "relaxed_in": "r²SCAN", "starting_structure": "a calculated one from the Alexandria database"}, "values": {"largest_r_pm_per_V": 2.86, "largest_n3r_pm_per_V": 47.7, "largest_n3r_over_the_permittivity_along_the_field_pm_per_V": 2.37, "of_the_largest_r": {"light_polarised": "along c", "field": "along c", "electrons_part_pm_per_V": 0.73, "ions_part_pm_per_V": 2.13, "clamped_permittivity_along_the_field": 20.1, "vibrations_that_give_most": [{"frequency_cm-1": 254, "part_pm_per_V": 0.93, "kinetic_energy": "74% on S, 13% on Y and 13% on Sc"}, {"frequency_cm-1": 83, "part_pm_per_V": 0.35, "kinetic_energy": "44% on In, 38% on Y and 16% on S"}, {"frequency_cm-1": 151, "part_pm_per_V": 0.32, "kinetic_energy": "70% on S and 21% on Y"}]}, "r_pm_per_V": {"r33": 2.86, "r22": -1.42, "r11": -0.6, "r13": -0.45, "r41": -0.31, "r51": -0.14}, "electrons_parts_pm_per_V": {"r33": 0.73, "r22": -0.9, "r11": -0.03, "r13": -0.35, "r41": 0.0, "r51": -0.35}, "ions_parts_pm_per_V": {"r33": 2.13, "r22": -0.52, "r11": -0.57, "r13": -0.1, "r41": -0.31, "r51": 0.22}, "refractive_indices_for_light_polarised": {"across c": 2.563, "along c": 2.557}}, "ground_state": {"method": "r²SCAN", "program": "dft", "energy_above_hull_meV_per_atom": 52, "magnetic_order": "none"}, "notes_on_the_results": {"notes": ["The electrons' response keeps r²SCAN's own gap, which is about 2.1 eV on its k-mesh, though a mesh can miss the band edges. The cell is clamped, as above its acoustic resonances, so the part that a piezoelectric strain adds is left out.", "The product n³r is largest for about the same light and field as r.", "The ratio of n³r to the clamped permittivity along the field is largest for about the same light and field as r."]}, "run_times": {"this_property": ["r²SCAN DFPT Raman tensors and χ⁽²⁾ with their ground state (10 atoms, 4×4×4 k-mesh, further k-points of its own for the field's response): 50 s on 16 vCPUs (AMD EPYC).", "r²SCAN DFPT Γ-point phonons, permittivity and Born charges with their ground state (10 atoms, 4×4×4 k-mesh, further k-points of its own for the field's response): 39 s on 16 vCPUs (Intel Xeon).", "Together these used 24 vCPU-minutes."]}}